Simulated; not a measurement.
{"formula": "Na2UGeTe4", "space_group": "P2/m", "property": "electric field gradients and quadrupole couplings", "method": {"name": "r²SCAN+rVV10", "program": "dft", "known_error": "In our tests on 74 crystals, none a known magnet or with a U, 83 quadrupole couplings lay typically 10% from the measured ones, but small ones can be far off, and in four salts with nearly degenerate d orbitals Fe's Mössbauer splittings were mostly 1.6 to 3 times too large."}, "notes": ["The gradients are for atoms at rest. Vzz is the tensor's principal value of largest size. A coupling is the size of eQVzz/h, for the isotope's tabulated quadrupole moment Q (Stone, IAEA, INDC(NDS)-0833, 2021). A site's number counts its element's sites in the structure's order.", "Spin–orbit coupling is left out, which can move the gradients at and beside U and Te. In our tests it moved some heavy elements' by next to nothing, and Bi's in Bi₂Se₃ by over half.", "The gradients are those of the magnetic state, whose order, uneven filling of the orbitals or slight distortion can give a site a gradient or an asymmetry that the structure's symmetry forbids. Where it makes a site's atoms differ, the largest is given. An NQR line leaves out the hyperfine field of that order, which would split it.", "The remaining notes are on the crystal's structure and ground state.", "A partly filled 5f shell has several states in r²SCAN, and a calculation can end in one that is up to 0.1 eV per atom above the lowest, with another gap and another ranking of the magnetic orders.", "The ground state's moments on uranium are the spins alone, without the orbital moments that spin–orbit coupling brings. The real moments on uranium, and their order, may be quite different, or they may vanish.", "Spin–orbit coupling, which is left out, splits the 5f bands of uranium, and may change the band gap markedly.", "r²SCAN+rVV10 can choose the wrong magnetic order, or give one to a crystal that really has none."], "caution": "Some of these results are doubtful; see the notes after them.", "values": {"sites": {"Na1": {"Vzz_1e21_V_per_m2": -0.149, "asymmetry": 0.5, "Vzz_axis": "at 58° to its shortest bond (to Te)", "isotope": "23Na", "quadrupole_coupling_size_MHz": 0.374, "highest_NQR_line_MHz": 0.195}, "Na2": {"Vzz_1e21_V_per_m2": -0.086, "asymmetry": 0.08, "Vzz_axis": "at 51° to its shortest bond (to Te)", "isotope": "23Na", "quadrupole_coupling_size_MHz": 0.217, "highest_NQR_line_MHz": 0.108}, "U": {"Vzz_1e21_V_per_m2": null}, "Ge": {"Vzz_1e21_V_per_m2": 2.2, "asymmetry": 0.51, "isotope": "73Ge", "quadrupole_coupling_size_MHz": 10.4, "highest_NQR_line_MHz": 1.7}, "Te1": {"Vzz_1e21_V_per_m2": 14.8, "asymmetry": 0.16}, "Te2": {"Vzz_1e21_V_per_m2": -15.3, "asymmetry": 0.11}}}, "structure": {"cell": {"a": 7.631, "b": 4.417, "c": 7.684, "beta": 108.86}, "sites": [["Na", "1a", 0, 0, 0], ["Na", "1e", 0.5, 0.5, 0], ["U", "1f", 0, 0.5, 0.5], ["Ge", "1g", 0.5, 0, 0.5], ["Te", "2m", 0.2499, 0, 0.7328], ["Te", "2n", 0.2586, 0.5, 0.275]], "relaxed_in": "r²SCAN+rVV10", "starting_structure": "a calculated one from the Alexandria database"}, "ground_state": {"method": "r²SCAN+rVV10", "program": "dft", "energy_above_hull_meV_per_atom": 37, "magnetic_order": "ferromagnetic"}, "notes_on_the_results": {"notes": ["In 10²¹ V/m², Vzz comes out as −12.6 (asymmetry 0.82) at U. That isn't given as a value, since the f shell may be partly filled, and this calculation can't be relied on for which of its orbitals are filled.", "Where the asymmetry is near 1, Vzz's sign and axis say little.", "The remaining notes are on the crystal's structure and ground state.", "In r²SCAN+rVV10, a gap as narrow as this crystal's is often half the real one, or less."]}, "run_times": {"this_property": ["r²SCAN+rVV10 single point with electric field gradients (8 atoms, 144 k-points, spin-polarised): 64 s on 16 vCPUs (Intel Xeon)."]}}